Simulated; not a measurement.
{"series": "elimination from an adsorbed fragment, as the reaction changes (crystal: GaAs; face: (110); cover of the other sites: none; site: two bonded surface atoms)", "what_changes": "the reaction", "about": "These values are gathered from the members' own records, and the series may have further members that aren't given here. A pair of members is compared in the methods that have both. The methods disagree on it if two put it in opposite orders, each by more than any stated margin, and it's otherwise too close to tell if one is within that margin. Signs are counted likewise. A percentage is null where the mean size is within the margin. Agreement between methods doesn't show that they're right.", "quantities": [{"quantity": "the barrier from the lowest earlier minimum on the surface to the saddle, in eV", "methods_and_checks": ["Plane-wave PAW DFT on slabs in the DFT code, with no zero-point terms. A learned potential proposed the structures, r²SCAN+rVV10 converged them, and any other method is a single point on those. This sort of step hasn't been checked against measurements. Where 17 of our saddles' energies from the gas were set against experiments, mostly for small molecules on silicon and metals, r²SCAN+rVV10 was off by 0.38 eV on average (70% of their mean size), and too low in 16. On the same structures the error was 0.30 eV (55%) in rev-vdW-DF2, 0.28 eV (51%) in RPBE. RPBE has no dispersion term, so can put a state that dispersion binds, as it does a large adsorbed molecule, far too high. The methods' agreement is therefore also counted without it."], "members": [{"member": "AsH₂* + H* → AsH* + H₂(g), at two bonded surface atoms (Ga–AsH₂ and As–H)", "r²SCAN+rVV10": 1.57, "HSE06-D3(BJ)": 1.66, "rev-vdW-DF2": 1.39, "RPBE": 1.53, "ωB97M-V": 2.05}, {"member": "PH₂* + H* → PH* + H₂(g), at two bonded surface atoms (Ga–PH₂ and As–H)", "r²SCAN+rVV10": 1.97, "HSE06-D3(BJ)": 2.09, "rev-vdW-DF2": 1.74, "RPBE": 1.88, "ωB97M-V": 2.59}], "agreement": {"margin": 0.03, "all methods but RPBE": {"on_each_member's_sign": {"agree": 2, "disagree": 0}, "on_each_pair's_order": {"agree": 1, "disagree": 0}}, "all methods": {"on_each_member's_sign": {"agree": 2, "disagree": 0}, "on_each_pair's_order": {"agree": 1, "disagree": 0}}, "HSE06-D3(BJ) against r²SCAN+rVV10": {"on_each_member's_sign": {"agree": 2, "disagree": 0}, "on_each_pair's_order": {"agree": 1, "disagree": 0}, "mean_difference": 0.105, "mean_absolute_difference_as_percent_of_the_mean_size": 5.9, "mean_absolute_difference_in_changes_between_members_as_percent_of_their_mean_size": 7.5}, "rev-vdW-DF2 against r²SCAN+rVV10": {"on_each_member's_sign": {"agree": 2, "disagree": 0}, "on_each_pair's_order": {"agree": 1, "disagree": 0}, "mean_difference": -0.205, "mean_absolute_difference_as_percent_of_the_mean_size": 11.6, "mean_absolute_difference_in_changes_between_members_as_percent_of_their_mean_size": 12.5}, "ωB97M-V against r²SCAN+rVV10": {"on_each_member's_sign": {"agree": 2, "disagree": 0}, "on_each_pair's_order": {"agree": 1, "disagree": 0}, "mean_difference": 0.55, "mean_absolute_difference_as_percent_of_the_mean_size": 31.1, "mean_absolute_difference_in_changes_between_members_as_percent_of_their_mean_size": 35.0}, "RPBE against r²SCAN+rVV10": {"on_each_member's_sign": {"agree": 2, "disagree": 0}, "on_each_pair's_order": {"agree": 1, "disagree": 0}, "mean_difference": -0.065, "mean_absolute_difference_as_percent_of_the_mean_size": 3.7, "mean_absolute_difference_in_changes_between_members_as_percent_of_their_mean_size": 12.5}}}, {"quantity": "the largest rise on the whole way from the reactants to the products, any desorption included, in eV", "methods_and_checks": ["Plane-wave PAW DFT on slabs in the DFT code, with no zero-point terms. A learned potential proposed the structures, r²SCAN+rVV10 converged them, and any other method is a single point on those. This sort of step hasn't been checked against measurements. Where 17 of our saddles' energies from the gas were set against experiments, mostly for small molecules on silicon and metals, r²SCAN+rVV10 was off by 0.38 eV on average (70% of their mean size), and too low in 16. On the same structures the error was 0.30 eV (55%) in rev-vdW-DF2, 0.28 eV (51%) in RPBE. RPBE has no dispersion term, so can put a state that dispersion binds, as it does a large adsorbed molecule, far too high. The methods' agreement is therefore also counted without it."], "members": [{"member": "AsH₂* + H* → AsH* + H₂(g), at two bonded surface atoms (Ga–AsH₂ and As–H)", "r²SCAN+rVV10": 1.57, "HSE06-D3(BJ)": 1.66, "rev-vdW-DF2": 1.39, "RPBE": 1.53, "ωB97M-V": 2.05}, {"member": "PH₂* + H* → PH* + H₂(g), at two bonded surface atoms (Ga–PH₂ and As–H)", "r²SCAN+rVV10": 1.97, "HSE06-D3(BJ)": 2.09, "rev-vdW-DF2": 1.74, "RPBE": 1.88, "ωB97M-V": 2.59}], "agreement": {"margin": 0.03, "all methods but RPBE": {"on_each_member's_sign": {"agree": 2, "disagree": 0}, "on_each_pair's_order": {"agree": 1, "disagree": 0}}, "all methods": {"on_each_member's_sign": {"agree": 2, "disagree": 0}, "on_each_pair's_order": {"agree": 1, "disagree": 0}}, "HSE06-D3(BJ) against r²SCAN+rVV10": {"on_each_member's_sign": {"agree": 2, "disagree": 0}, "on_each_pair's_order": {"agree": 1, "disagree": 0}, "mean_difference": 0.105, "mean_absolute_difference_as_percent_of_the_mean_size": 5.9, "mean_absolute_difference_in_changes_between_members_as_percent_of_their_mean_size": 7.5}, "rev-vdW-DF2 against r²SCAN+rVV10": {"on_each_member's_sign": {"agree": 2, "disagree": 0}, "on_each_pair's_order": {"agree": 1, "disagree": 0}, "mean_difference": -0.205, "mean_absolute_difference_as_percent_of_the_mean_size": 11.6, "mean_absolute_difference_in_changes_between_members_as_percent_of_their_mean_size": 12.5}, "ωB97M-V against r²SCAN+rVV10": {"on_each_member's_sign": {"agree": 2, "disagree": 0}, "on_each_pair's_order": {"agree": 1, "disagree": 0}, "mean_difference": 0.55, "mean_absolute_difference_as_percent_of_the_mean_size": 31.1, "mean_absolute_difference_in_changes_between_members_as_percent_of_their_mean_size": 35.0}, "RPBE against r²SCAN+rVV10": {"on_each_member's_sign": {"agree": 2, "disagree": 0}, "on_each_pair's_order": {"agree": 1, "disagree": 0}, "mean_difference": -0.065, "mean_absolute_difference_as_percent_of_the_mean_size": 3.7, "mean_absolute_difference_in_changes_between_members_as_percent_of_their_mean_size": 12.5}}}, {"quantity": "the reaction energy, in eV", "methods_and_checks": ["Plane-wave PAW DFT on slabs in the DFT code, with no zero-point terms. A learned potential proposed the structures, r²SCAN+rVV10 converged them, and any other method is a single point on those. This sort of step hasn't been checked against measurements. Where 17 of our saddles' energies from the gas were set against experiments, mostly for small molecules on silicon and metals, r²SCAN+rVV10 was off by 0.38 eV on average (70% of their mean size), and too low in 16. On the same structures the error was 0.30 eV (55%) in rev-vdW-DF2, 0.28 eV (51%) in RPBE. RPBE has no dispersion term, so can put a state that dispersion binds, as it does a large adsorbed molecule, far too high. The methods' agreement is therefore also counted without it."], "members": [{"member": "AsH₂* + H* → AsH* + H₂(g), at two bonded surface atoms (Ga–AsH₂ and As–H)", "r²SCAN+rVV10": 0.65, "HSE06-D3(BJ)": 0.7, "rev-vdW-DF2": 0.39, "RPBE": 0.33, "ωB97M-V": 0.86}, {"member": "PH₂* + H* → PH* + H₂(g), at two bonded surface atoms (Ga–PH₂ and As–H)", "r²SCAN+rVV10": 0.83, "HSE06-D3(BJ)": 0.9, "rev-vdW-DF2": 0.65, "RPBE": 0.55, "ωB97M-V": 0.92}], "agreement": {"margin": 0.03, "all methods but RPBE": {"on_each_member's_sign": {"agree": 2, "disagree": 0}, "on_each_pair's_order": {"agree": 1, "disagree": 0}}, "all methods": {"on_each_member's_sign": {"agree": 2, "disagree": 0}, "on_each_pair's_order": {"agree": 1, "disagree": 0}}, "HSE06-D3(BJ) against r²SCAN+rVV10": {"on_each_member's_sign": {"agree": 2, "disagree": 0}, "on_each_pair's_order": {"agree": 1, "disagree": 0}, "mean_difference": 0.06, "mean_absolute_difference_as_percent_of_the_mean_size": 8.1, "mean_absolute_difference_in_changes_between_members_as_percent_of_their_mean_size": 11.1}, "rev-vdW-DF2 against r²SCAN+rVV10": {"on_each_member's_sign": {"agree": 2, "disagree": 0}, "on_each_pair's_order": {"agree": 1, "disagree": 0}, "mean_difference": -0.22, "mean_absolute_difference_as_percent_of_the_mean_size": 29.7, "mean_absolute_difference_in_changes_between_members_as_percent_of_their_mean_size": 44.4}, "ωB97M-V against r²SCAN+rVV10": {"on_each_member's_sign": {"agree": 2, "disagree": 0}, "on_each_pair's_order": {"agree": 1, "disagree": 0}, "mean_difference": 0.15, "mean_absolute_difference_as_percent_of_the_mean_size": 20.3, "mean_absolute_difference_in_changes_between_members_as_percent_of_their_mean_size": 66.7}, "RPBE against r²SCAN+rVV10": {"on_each_member's_sign": {"agree": 2, "disagree": 0}, "on_each_pair's_order": {"agree": 1, "disagree": 0}, "mean_difference": -0.3, "mean_absolute_difference_as_percent_of_the_mean_size": 40.5, "mean_absolute_difference_in_changes_between_members_as_percent_of_their_mean_size": 22.2}}}]}